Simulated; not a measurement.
{"formula": "NaTl3Ce2S6", "space_group": "C2/m", "property": "electric field gradients and quadrupole couplings", "method": {"name": "r²SCAN+rVV10", "program": "dft", "known_error": "In our tests on 74 crystals, 83 quadrupole couplings of various elements lay typically 10% from the measured ones, and within 25% four times in five, though small ones can be far off."}, "notes": ["The gradients are for atoms at rest. Vzz is the tensor's principal value of largest size. A coupling is the size of eQVzz/h, for the isotope's tabulated quadrupole moment Q (Stone, IAEA, INDC(NDS)-0833, 2021). A site's number counts its element's sites in the structure's order.", "Spin–orbit coupling is left out, which can move the gradients at and beside Tl and Ce. In our tests it moved some heavy elements' by next to nothing, and Bi's in Bi₂Se₃ by over half.", "We haven't compared a gradient at Tl1 and Tl2 with measurement, so the known error doesn't cover it.", "The remaining notes are on the crystal's structure and ground state.", "r²SCAN leaves the 4f electron of trivalent Ce at the Fermi level, which can make an insulator a metal. A partly filled 4f shell has several states in r²SCAN, and a calculation can end in one that is up to 0.1 eV per atom above the lowest.", "Without spin–orbit coupling, a narrow gap in r²SCAN+rVV10 of a compound of Sb, Te, Hg or Tl can be too wide as well as too narrow."], "caution": "Some of these results are doubtful; see the notes after them.", "values": {"sites": {"Na": {"Vzz_1e21_V_per_m2": 0.36, "asymmetry": 0.93, "Vzz_axis": "at 72° to its shortest bond (to S)", "isotope": "23Na", "quadrupole_coupling_size_MHz": 0.894, "highest_NQR_line_MHz": 0.507}, "Tl1": {"Vzz_1e21_V_per_m2": -11.1, "asymmetry": 0.02}, "Tl2": {"Vzz_1e21_V_per_m2": -7.33, "asymmetry": 0.63}, "Ce": {"Vzz_1e21_V_per_m2": 3.68, "asymmetry": 0.03}, "S1": {"Vzz_1e21_V_per_m2": 1.7, "asymmetry": 0.6, "isotope": "33S", "quadrupole_coupling_size_MHz": 2.85, "highest_NQR_line_MHz": 1.51}, "S2": {"Vzz_1e21_V_per_m2": 1.79, "asymmetry": 0.69, "isotope": "33S", "quadrupole_coupling_size_MHz": 3.01, "highest_NQR_line_MHz": 1.62}}}, "structure": {"cell": {"a": 7.071, "b": 12.219, "c": 7.695, "beta": 107.37}, "sites": [["Na", "2a", 0, 0, 0], ["Tl", "2d", 0, 0.5, 0.5], ["Tl", "4h", 0, 0.1576, 0.5], ["Ce", "4g", 0, 0.3326, 0], ["S", "4i", 0.2889, 0, 0.8033], ["S", "8j", 0.2485, 0.1793, 0.2096]], "relaxed_in": "r²SCAN+rVV10", "starting_structure": "a calculated one from the Alexandria database"}, "ground_state": {"method": "r²SCAN+rVV10", "program": "dft", "energy_above_hull_meV_per_atom": 12, "magnetic_order": "none"}, "notes_on_the_results": {"notes": ["Where the asymmetry is near 1, Vzz's sign and axis say little.", "The remaining notes are on the crystal's structure and ground state.", "Its Ce comes out tetravalent, with no moment, which is doubtful in a compound without N, O, F or Cl: in our tests Ce was trivalent in all 30 such compounds that had a gap and a measured structure, though most of their formulas ask for that. So the real crystal, if it exists, may have moments on Ce, and then a narrower gap or none, whatever the method's usual error."]}, "run_times": {"this_property": ["r²SCAN+rVV10 single point with electric field gradients (12 atoms, 135 k-points): 32 s on 16 vCPUs (Intel Xeon)."]}}